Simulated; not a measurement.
{"formula": "AgCuRuF6", "space_group": "P4_2nm", "property": "Mössbauer parameters", "of": {"nucleus": "99Ru"}, "method": {"name": "r²SCAN", "program": "dft", "known_error": "In our tests its isomer shifts missed 11 measured ones by 0.06 mm/s on average, of a range of 1.9."}, "notes": ["The parameters are for atoms at rest. Velocities are for the γ ray of 89.4 keV. The coupling is eQVzz, for the excited level's tabulated quadrupole moment Q of +231 mb (Stone, IAEA, INDC(NDS)-0833, 2021).", "The hyperfine field rests on the calculated magnetic order, leaves out its orbital and dipolar parts, which can be as large, and isn't given as a value. In our tests on two oxides, with parallel spins, it was 0.9 and 2.9 times the measured one.", "The isomer shift is against Ru metal, from the density at the nucleus by a straight line that is fitted to the measured shifts of 11 sites. Four of those are complex ions, which we calculated in salts of our own choice. We haven't compared this nucleus's calculated couplings with measured ones.", "The gradients are those of the magnetic state, whose order, uneven filling of the orbitals or slight distortion can give a site a gradient or an asymmetry that the structure's symmetry forbids.", "The gradient at Ru depends on how its open d shell is filled, which spin–orbit coupling, left out here, can change. In our tests on four salts of Fe with nearly degenerate d orbitals, the splittings were mostly 1.6 to 3 times too large.", "Where the asymmetry is near 1, the signs and Vzz's axis say little.", "The remaining notes are on the crystal's structure and ground state.", "r²SCAN can choose the wrong magnetic order, or give one to a crystal that really has none."], "caution": "The crystal's structure or ground state is in some doubt; see the notes after the results.", "structure": {"cell": {"a": 4.929, "c": 10.079}, "sites": [["Ag", "2a", 0, 0, 0], ["Cu", "2a", 0, 0, 0.3296], ["Ru", "2a", 0, 0, 0.6713], ["F", "4c", 0.1754, 0.1754, 0.518], ["F", "4c", 0.2098, 0.2098, 0.8115], ["F", "4c", 0.2239, 0.2239, 0.1788]], "relaxed_in": "r²SCAN", "starting_structure": "a calculated one from the Alexandria database"}, "values": {"sites": {"Ru": {"isomer_shift_mm_per_s": -0.62, "quadrupole_coupling_mm_per_s": 1.0, "Vzz_1e21_V_per_m2": 12.9, "asymmetry": 0.99, "contact_hyperfine_field_T": null}}}, "ground_state": {"method": "r²SCAN", "program": "dft", "energy_above_hull_meV_per_atom": 77, "magnetic_order": "antiferromagnetic", "kind_of_order_is_decided_in_this_method": false}, "notes_on_the_results": {"notes": ["At Ru the asymmetry is so near 1 that the quadrupole coupling and Vzz have no sign.", "At Ru the calculation gives a contact hyperfine field of size 32.4 T.", "By Löwdin's projections, Ru's d orbitals hold 6.05 electrons, and dxy + dx²−y² − (dxz + dyz)/2 − dz² is +0.53, with z along the axis of Vzz. These counts move charge from anions to cations, so they compare only between sites with like neighbours, and to about 0.03 electron. A positive imbalance makes Vzz more positive, but uneven p orbitals, which aren't counted, often outweigh it.", "The remaining notes are on the crystal's structure and ground state.", "The magnetic order is undecided, since the lowest states are too close to rank with confidence.", "Against the structure on which the magnetic orders were first compared, the lowest one's relaxation shifts atoms by up to 0.06 Å.", "Without a U, the gap in r²SCAN of a compound with moments on an open d shell can be several times too narrow.", "The ground state leaves out spin–orbit coupling, which is strong on Ru, and can change or remove the moments, and with them the order and any gap."]}, "run_times": {"this_property": ["r²SCAN single point with electric field gradients, 2 runs (36 atoms, spin-polarised): 67 s (100 k-points) and 1.9 min (243 k-points) on 16 vCPUs (AMD EPYC).", "r²SCAN single point (36 atoms, 200 k-points, spin-polarised): 2.3 min on 16 vCPUs (AMD EPYC).", "Together these used 84 vCPU-minutes."]}}